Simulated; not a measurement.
{"series": "A free film of tetragonal (P4₂/nmc) HfO2 with (101) faces, with its lattice free, bare", "what_changes": "the thickness", "about": "These values are gathered from the members' own records, and the series may have further members that aren't given here. A pair of members is compared in the methods that have both. The methods disagree on it if two put it in opposite orders, each by more than any stated margin, and it's otherwise too close to tell if one is within that margin. Signs are counted likewise. A percentage is null where the mean size is within the margin. Agreement between methods doesn't show that they're right.", "quantities": [{"quantity": "the film's energy over the compound's usual crystal, in meV per cation", "methods_and_checks": ["Single points, in VASP unless another code is named, on r²SCAN+rVV10 structures that the learned potential PET-MAD searched, at 0 K with static nuclei. One-shot HSE06 is HSE06's energy and levels on r²SCAN+rVV10's orbitals, without self-consistency. r²SCAN+rVV10's bare surface energies, as means over Wulff shapes, against 17 measured on oxides, nearly all by calorimetry on powders: 28% off on average (our mark is 25%), and 7 are too large in size; the changes between them are 79% off (mark 50%), and 37 of 49 go the right way. This missed our marks. The measurements disagree too: monoclinic ZrO2 has 3.45 J/m² by its heat of solution (Radha et al., 2009), and 1.93 by that of adsorbing water (Drazin and Castro, 2015). r²SCAN+rVV10's shifts of the outer atoms, against 18 from diffraction on TiO2, Al2O3, MgO and ZnO: 64% off on average (our mark is 40%), and 12 are too large in size; 16 of 18 have the right sign. This missed our marks. A search with twice the effort, from another seed, found a lower form, by over 0.02 J/m², in 0 of 40 bare films that keep their phase. The largest gain was 0.00 J/m², or 0% of their mean surface energy. The records give the forms so found, but a film with no such start may have missed as much."], "members": [{"member": "2 layers", "note": "It has left its phase, as it was cut.", "r²SCAN+rVV10": 877.9, "r²SCAN": 761.3, "PBEsol": 696.4, "LDA": 780.2, "one-shot HSE06": 682.7, "HSE06": 681.9}, {"member": "3 layers", "note": "It has left its phase, as it was cut, and its middle fits the cubic (Fm-3m) crystal.", "r²SCAN+rVV10": 708.8, "r²SCAN": 636.8, "PBEsol": 581.5, "LDA": 624.7, "one-shot HSE06": 587.1, "HSE06": 585.9}, {"member": "5 layers", "note": "It has left its phase, as it was cut.", "r²SCAN+rVV10": 434.9, "r²SCAN": 384.6, "PBEsol": 350.5, "LDA": 392.5, "one-shot HSE06": 349.3}, {"member": "8 layers", "note": "It has left its phase, as it was cut.", "r²SCAN+rVV10": 309.9, "r²SCAN": 277.5, "PBEsol": 252.2, "LDA": 281.1, "one-shot HSE06": 254.0}], "agreement": {"margin": 7.0, "all methods": {"on_each_member's_sign": {"agree": 4, "disagree": 0}, "on_each_pair's_order": {"agree": 6, "disagree": 0}}, "r²SCAN against r²SCAN+rVV10": {"on_each_member's_sign": {"agree": 4, "disagree": 0}, "on_each_pair's_order": {"agree": 6, "disagree": 0}, "mean_difference": -67.8, "mean_absolute_difference_as_percent_of_the_mean_size": 11.6, "mean_absolute_difference_in_changes_between_members_as_percent_of_their_mean_size": 13.9}, "PBEsol against r²SCAN+rVV10": {"on_each_member's_sign": {"agree": 4, "disagree": 0}, "on_each_pair's_order": {"agree": 6, "disagree": 0}, "mean_difference": -113.0, "mean_absolute_difference_as_percent_of_the_mean_size": 19.3, "mean_absolute_difference_in_changes_between_members_as_percent_of_their_mean_size": 20.9}, "LDA against r²SCAN+rVV10": {"on_each_member's_sign": {"agree": 4, "disagree": 0}, "on_each_pair's_order": {"agree": 6, "disagree": 0}, "mean_difference": -63.2, "mean_absolute_difference_as_percent_of_the_mean_size": 10.9, "mean_absolute_difference_in_changes_between_members_as_percent_of_their_mean_size": 12.6}, "one-shot HSE06 against r²SCAN+rVV10": {"on_each_member's_sign": {"agree": 4, "disagree": 0}, "on_each_pair's_order": {"agree": 6, "disagree": 0}, "mean_difference": -115.0, "mean_absolute_difference_as_percent_of_the_mean_size": 19.7, "mean_absolute_difference_in_changes_between_members_as_percent_of_their_mean_size": 23.0}, "HSE06 against r²SCAN+rVV10": {"on_each_member's_sign": {"agree": 2, "disagree": 0}, "on_each_pair's_order": {"agree": 1, "disagree": 0}, "mean_difference": -159.0, "mean_absolute_difference_as_percent_of_the_mean_size": 20.1, "mean_absolute_difference_in_changes_between_members_as_percent_of_their_mean_size": 43.2}}}, {"quantity": "the film's gap, in eV", "methods_and_checks": ["Single points, in VASP unless another code is named, on r²SCAN+rVV10 structures that the learned potential PET-MAD searched, at 0 K with static nuclei. One-shot HSE06 is HSE06's energy and levels on r²SCAN+rVV10's orbitals, without self-consistency. The crystals' ionisation energies in HSE06, one-shot or self-consistent, against 9 from photoemission on oxides and GaN: 7% off on average (our mark is 10%), and 3 are too large in size; the changes between them are 71% off (mark 50%), and 24 of 27 go the right way. This missed our marks. A search with twice the effort, from another seed, found a lower form, by over 0.02 J/m², in 0 of 40 bare films that keep their phase. The largest gain was 0.00 J/m², or 0% of their mean surface energy. The records give the forms so found, but a film with no such start may have missed as much. One-shot gaps are wider than self-consistent ones by 10% in TiO2, 32% in CeO2, and within 5% of them in our other compounds that had both."], "members": [{"member": "2 layers", "note": "It has left its phase, as it was cut.", "r²SCAN+rVV10": 5.21, "one-shot HSE06": 6.47, "HSE06": 6.37}, {"member": "3 layers", "note": "It has left its phase, as it was cut, and its middle fits the cubic (Fm-3m) crystal.", "r²SCAN+rVV10": 4.83, "one-shot HSE06": 6.02, "HSE06": 5.92}, {"member": "5 layers", "note": "It has left its phase, as it was cut.", "r²SCAN+rVV10": 4.85, "one-shot HSE06": 6.01}, {"member": "8 layers", "note": "It has left its phase, as it was cut.", "r²SCAN+rVV10": 4.79, "one-shot HSE06": 5.99}], "agreement": {"margin": 0.05, "all methods": {"on_each_member's_sign": {"agree": 4, "disagree": 0}, "on_each_pair's_order": {"agree": 3, "disagree": 0, "too_close_to_tell": 3}}, "one-shot HSE06 against r²SCAN+rVV10": {"on_each_member's_sign": {"agree": 4, "disagree": 0}, "on_each_pair's_order": {"agree": 3, "disagree": 0, "too_close_to_tell": 3}, "mean_difference": 1.2, "mean_absolute_difference_as_percent_of_the_mean_size": 24.4, "mean_absolute_difference_in_changes_between_members_as_percent_of_their_mean_size": 24.2}, "HSE06 against r²SCAN+rVV10": {"on_each_member's_sign": {"agree": 2, "disagree": 0}, "on_each_pair's_order": {"agree": 1, "disagree": 0}, "mean_difference": 1.12, "mean_absolute_difference_as_percent_of_the_mean_size": 22.4, "mean_absolute_difference_in_changes_between_members_as_percent_of_their_mean_size": 18.4}}}, {"quantity": "the mean strain of the free lattice, in per cent", "methods_and_checks": ["Single points, in VASP unless another code is named, on r²SCAN+rVV10 structures that the learned potential PET-MAD searched, at 0 K with static nuclei. One-shot HSE06 is HSE06's energy and levels on r²SCAN+rVV10's orbitals, without self-consistency. It hasn't been checked against measurements. A search with twice the effort, from another seed, found a lower form, by over 0.02 J/m², in 0 of 40 bare films that keep their phase. The largest gain was 0.00 J/m², or 0% of their mean surface energy. The records give the forms so found, but a film with no such start may have missed as much."], "members": [{"member": "2 layers", "note": "It has left its phase, as it was cut.", "r²SCAN+rVV10": -5.99}, {"member": "3 layers", "note": "It has left its phase, as it was cut, and its middle fits the cubic (Fm-3m) crystal.", "r²SCAN+rVV10": -4.51}, {"member": "5 layers", "note": "It has left its phase, as it was cut.", "r²SCAN+rVV10": -7.3}, {"member": "8 layers", "note": "It has left its phase, as it was cut.", "r²SCAN+rVV10": -6.8}]}]}